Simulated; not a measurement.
{"formula": "SrGa2S4", "space_group": "Fddd", "property": "the band gap in LAK, TASK, mTASK or HLE17, semilocal stand-ins for a hybrid", "method": {"name": "a meta-GGA made for gaps, starting from the crystal as relaxed in r²SCAN", "program": "VASP 6.6.1", "settings": {"functional": "LAK"}, "run_in": "LAK", "in_general": "Each meta-GGA is self-consistent on the ground state's structure and magnetic order, without spin–orbit coupling. In our tests against measured gaps, mean errors for s–p semiconductors and wide-gap insulators were: TASK +0.1 and −0.5 eV, mTASK +0.4 and +0.5, LAK −0.2 and −2.4, HLE17 −0.3 and −1.7, and r²SCAN −0.6 and −2.5. All were low for oxides with empty d shells, and TASK averaged −0.7 in oxides and fluorides. VASP gives the levels, and our own scripts find the band edges. Any check in GPAW calls Libxc through a wrapper of our own for LAK and HLE17, and makes some of its PAW files afresh."}, "structure": {"origin_choice": 2, "cell": {"a": 12.257, "b": 20.592, "c": 21.041}, "sites": [["Sr", "8a", 0.125, 0.125, 0.125], ["Sr", "8b", 0.125, 0.125, 0.625], ["Sr", "16g", 0.125, 0.125, 0.3733], ["Ga", "32h", 0.0858, 0.3037, 0.2498], ["Ga", "32h", 0.1235, 0.2627, 0.7505], ["S", "32h", 0.0011, 0, 0.9182], ["S", "32h", 0.0012, 0.2503, 0.6685], ["S", "32h", 0.0062, 0.3451, 0.499], ["S", "32h", 0.0149, 0.0773, 0.751]], "relaxed_in": "r²SCAN", "starting_structure": "a calculated one from the Materials Project"}, "values": {"band_gap_in_LAK_in_eV": 3.45, "excess_of_the_least_direct_gap_over_the_band_gap_in_LAK_in_eV": 0.02}, "notes_on_the_results": {"notes": ["Band gap in LAK, by VASP, on the structure that r²SCAN gave: 3.45 eV, indirect, from a point near k = (0, 0.78, 0) to Γ. At their nearest, the two edges' k-points lie 0.24 Å⁻¹ apart. The least direct gap is 3.48 eV, at a point near k = (0, 0.33, 0). Here k is in the reciprocal axes of the conventional cell.", "Band gap in r²SCAN itself, by our DFT code in the ground state: 3.27 eV, indirect, from a point near k = (0, 0.78, 0) to Γ."]}, "run_times": {"this_calculation": ["VASP, LAK ground state and band-edge search (56 atoms, 2×2×2 k-mesh): 3.3 h on 16 vCPUs (AMD EPYC)."]}}